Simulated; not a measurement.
{"material": "amorphous SiO₂/largely crystalline HfO₂ with an oxide layer of Hg, at 10.9×10¹⁴ cations/cm²", "family": "thinner and thicker dipole layers between amorphous silica and largely crystalline hafnia", "design": {"dopant": "Hg", "codopant": null, "share": 50, "cations": 12}, "added_cations_1e14_per_cm2": {"Hg": 10.88}, "method": "Learned potentials made this structure. NEP89 quenched the two films, and PET-MAD relaxed them, and then, with every mass set to 25 u, melted the middle of the stack at 5000 K, held it at 3200 K for 4.5 ps, cooled it to 1400 K in 9 ps and then to 100 K, and relaxed it. r²SCAN at 500 eV (PAW, Γ point, dipole correction) then relaxed it for up to 12 steps, towards 0.12 eV/Å. Atoms tagged 0 stayed where the potentials put them, and those tagged 2 moved as one body. The undoped stacks' and crystalline oxides' values were calculated beforehand in the DFT code, with the same PAW files. A threshold shift is the vacuum step of a blank, which is the same stack with a layer of HfO₂, less this stack's. The blank's layer has as many cations as this one. What HSE06 adds to the blank is taken from a blank with eight. No cell was tested for whether bonds still join the silica to the hafnia.", "check_against_measurements": "At this dose the method failed its check. With La, Al and Y, mean shifts from the blank were 0.37 V off, where predicting no shift gives 0.29, though the three came out in the measured order. From the stack with no layer, which wasn't the check's zero, they were 0.20 V off. The measured values were interpolated or scaled from other doses, and the other elements and quantities are unchecked at this one. No measured shift was compared for Hg.", "limits": "There is no silicon channel, gate metal or fixed charge, and the layer was put at the interface by hand. The potentials have no explicit long-range electrostatics. PET-MAD's energies favour large dipoles more than r²SCAN's do, so it probably exaggerates differences between layers. The slab's free faces can set its gap. The melt's height is fixed by an assumed volume for each oxide, which the added thickness mostly repeats.", "note": "This is one small glass. Its step scatters from glass to glass by 0.6 to 1.2 V, depending on the layer, so only the mean of many is a prediction. A state's shares are as the DFT code divides it among the atoms, and another division would give other shares.", "zero_of_the_shifts": "The blank only adds HfO₂ to HfO₂, which should shift nothing, yet its vacuum step lies 0.41 ± 0.05 V from that of the stack with no layer, for an unknown cause. So the zero of these shifts is unsure by about that much, and those from the blank were mostly more negative than the measured ones.", "r2SCAN": {"vacuum_step_hafnia_less_silica_eV": -0.664, "slab_gap_eV": 1.499, "highest_filled_state_shares": {"O": 0.94, "Si": 0.0, "Hf": 0.05, "Hg": 0.01}, "lowest_empty_state_shares": {"O": 0.36, "Si": 0.01, "Hf": 0.03, "Hg": 0.6}, "threshold_shift_V": -1.226, "largest_force_left_eV_per_angstrom": 1.935, "dopants": {"Hg": {"effective_coordination_number": 2.44, "oxygen_bond_angstrom": 2.121, "share_of_its_oxygens_on_Si": 0.35, "share_of_its_oxygens_on_Hf": 0.61}}, "Si_O_Si_bridges": 44, "oxygens_on_one_Si": 8, "O_O_bonds": 1}, "structure_from_the_learned_potentials": {"cell_angstrom": [10.5, 10.5, 30.0], "elements": "O Si O O O O O O Si Si O O O Si O O O Si O O Si O O O Si Si O Si Si Si Si O O O O O O Si Si O Si O Si O O O O O Si Si O O O Si O O O Si O O Si O Si O O Si Si O O O O O Hf O O O Hf O O O O O O O O O Hf O Hf O O O O O O O Hf O O O O O Hf O Hf O O O Hf O Hf Hf Hf O O O Hf O Hf Hf O O O Hf Hf O Hf O Hf O O Hf O O O Hf O Hf Hf Hf O Hf O O Hg O Hg O O Hg Hg O O O Hg O Hg O O Hg O Hg Hg O O Hg Hg Hg", "tags": "110000110001111101010001101100011000100010010101110001001001010101101000212111222211222212122122111221111212222212121111211221222122111112122111111111111111111111111111", "positions_angstrom": [[8.642, 4.246, 12.252], [0.658, 1.298, 9.227], [7.84, 9.416, 5.615], [8.157, 5.403, 7.405], [1.144, 0.239, 5.862], [3.814, 4.537, 5.603], [7.68, 8.783, 10.076], [6.816, 0.816, 9.657], [5.002, 1.686, 6.138], [2.759, 5.348, 6.565], [5.724, 2.92, 5.392], [4.249, 2.088, 12.516], [5.17, 9.172, 10.073], [3.944, 9.811, 10.862], [5.562, 4.703, 12.512], [6.483, 7.075, 11.742], [7.448, 3.324, 8.913], [9.443, 5.265, 11.288], [1.737, 1.59, 7.984], [3.743, 0.831, 10.302], [8.158, 5.497, 5.777], [0.932, 2.723, 5.664], [3.029, 6.828, 5.984], [9.166, 5.098, 9.712], [7.844, 7.913, 11.535], [9.995, 9.21, 8.668], [10.371, 8.74, 10.202], [1.101, 3.346, 11.263], [6.322, 9.556, 6.181], [4.019, 7.942, 6.6], [8.679, 4.283, 8.455], [5.181, 5.68, 9.998], [9.062, 6.807, 11.593], [1.177, 5.092, 6.464], [6.14, 9.698, 7.799], [0.122, 8.522, 5.619], [0.279, 2.695, 9.991], [4.744, 5.787, 8.462], [5.435, 4.437, 5.846], [9.903, 0.354, 8.717], [5.233, 6.045, 11.63], [5.652, 0.36, 5.521], [0.051, 3.935, 6.242], [2.677, 3.303, 10.823], [9.838, 3.474, 7.637], [5.233, 2.885, 10.131], [8.956, 8.503, 7.655], [1.188, 0.459, 10.5], [1.126, 9.419, 11.05], [6.246, 2.229, 9.041], [4.578, 7.365, 8.036], [5.369, 8.294, 5.768], [9.338, 4.465, 5.288], [4.942, 0.782, 13.239], [8.583, 6.984, 5.377], [2.973, 9.179, 6.509], [0.54, 4.88, 11.46], [1.333, 9.26, 6.466], [5.412, 1.902, 7.683], [0.896, 2.538, 12.666], [9.041, 8.372, 6.033], [4.423, 9.962, 12.422], [1.845, 1.586, 6.364], [7.996, 8.945, 12.757], [5.596, 4.886, 7.408], [3.942, 2.312, 10.93], [6.514, 9.717, 9.392], [3.397, 1.702, 5.955], [1.769, 8.135, 19.976], [3.217, 5.222, 8.148], [0.969, 8.95, 8.023], [6.674, 5.241, 5.148], [6.45, 7.862, 24.426], [7.195, 10.191, 17.601], [10.406, 6.124, 24.799], [1.624, 6.311, 17.77], [8.075, 9.543, 19.295], [6.634, 9.859, 20.65], [2.348, 9.62, 24.847], [5.153, 9.611, 24.796], [2.667, 4.364, 23.023], [10.447, 4.375, 22.836], [9.458, 9.6, 21.142], [4.316, 0.617, 18.932], [2.349, 6.114, 24.84], [7.922, 0.865, 23.035], [6.448, 0.863, 24.423], [7.594, 9.616, 24.852], [10.375, 4.294, 20.675], [10.453, 0.867, 22.839], [1.711, 9.818, 17.575], [10.399, 2.627, 24.79], [2.672, 0.865, 23.031], [8.13, 6.16, 17.292], [5.203, 7.857, 22.838], [7.925, 7.87, 23.042], [5.392, 7.869, 20.694], [6.418, 6.017, 20.837], [9.369, 7.86, 19.128], [5.196, 4.361, 22.83], [2.342, 2.619, 24.841], [0.285, 0.214, 15.183], [5.227, 0.942, 20.692], [9.169, 6.106, 21.184], [5.444, 4.141, 20.564], [10.455, 7.881, 22.847], [4.109, 2.621, 21.251], [7.919, 4.371, 23.03], [3.787, 6.114, 23.313], [7.59, 2.616, 24.841], [9.037, 6.12, 23.326], [1.199, 4.368, 24.419], [2.868, 9.746, 19.257], [5.202, 0.858, 22.835], [4.068, 9.522, 21.162], [5.152, 6.107, 24.791], [7.904, 6.132, 19.347], [0.722, 2.726, 19.484], [0.034, 7.711, 20.751], [2.734, 6.33, 19.47], [5.148, 2.615, 24.788], [3.947, 6.357, 21.169], [10.013, 7.812, 15.987], [1.205, 7.87, 24.429], [1.199, 0.868, 24.424], [1.692, 0.278, 20.369], [3.788, 9.615, 23.318], [7.595, 6.112, 24.85], [9.032, 2.62, 23.316], [6.824, 7.861, 19.159], [10.404, 9.628, 24.81], [3.783, 2.615, 23.312], [9.662, 0.412, 18.881], [10.431, 4.742, 15.781], [9.693, 5.001, 18.898], [10.179, 6.091, 17.088], [5.411, 3.092, 16.203], [6.445, 4.364, 24.418], [10.458, 1.035, 20.693], [9.041, 9.62, 23.33], [2.673, 7.867, 23.034], [0.231, 0.893, 17.128], [9.222, 2.656, 21.229], [1.759, 2.084, 16.848], [0.365, 3.61, 14.266], [1.204, 5.841, 20.693], [2.994, 3.184, 17.982], [3.849, 6.717, 12.079], [2.636, 8.904, 10.648], [5.41, 3.938, 14.386], [7.854, 8.073, 16.01], [1.34, 2.814, 20.838], [3.914, 4.577, 19.168], [6.458, 2.413, 20.348], [9.61, 9.553, 13.834], [1.028, 9.3, 12.637], [2.289, 0.436, 14.718], [4.327, 0.631, 14.737], [6.543, 1.05, 13.274], [7.534, 2.632, 12.543], [4.121, 7.9, 18.939], [3.019, 7.436, 13.814], [5.418, 8.068, 17.012], [6.822, 4.459, 18.947], [9.203, 2.077, 16.689], [8.026, 3.24, 17.829], [6.188, 1.252, 16.722], [1.984, 8.209, 16.081]]}, "structure_after_r2SCAN": {"cell_angstrom": [10.5, 10.5, 30.0], "elements": "O Si O O O O O O Si Si O O O Si O O O Si O O Si O O O Si Si O Si Si Si Si O O O O O O Si Si O Si O Si O O O O O Si Si O O O Si O O O Si O O Si O Si O O Si Si O O O O O Hf O O O Hf O O O O O O O O O Hf O Hf O O O O O O O Hf O O O O O Hf O Hf O O O Hf O Hf Hf Hf O O O Hf O Hf Hf O O O Hf Hf O Hf O Hf O O Hf O O O Hf O Hf Hf Hf O Hf O O Hg O Hg O O Hg Hg O O O Hg O Hg O O Hg O Hg Hg O O Hg Hg Hg", "tags": "110000110001111101010001101100011000100010010101110001001001010101101000212111222211222212122122111221111212222212121111211221222122111112122111111111111111111111111111", "positions_angstrom": [[8.698, 4.273, 12.213], [0.645, 1.32, 9.221], [7.84, 9.416, 5.615], [8.157, 5.403, 7.405], [1.144, 0.239, 5.862], [3.814, 4.537, 5.603], [7.643, 8.848, 10.113], [6.792, 0.839, 9.67], [5.002, 1.686, 6.138], [2.759, 5.348, 6.565], [5.724, 2.92, 5.392], [4.122, 2.213, 12.398], [5.132, 9.214, 10.063], [3.912, 9.895, 10.829], [5.628, 4.707, 12.346], [6.361, 7.155, 11.75], [7.448, 3.324, 8.913], [9.407, 5.334, 11.239], [1.737, 1.59, 7.984], [3.704, 0.885, 10.215], [8.158, 5.497, 5.777], [0.932, 2.723, 5.664], [3.029, 6.828, 5.984], [9.068, 5.181, 9.687], [7.731, 7.92, 11.484], [9.995, 9.21, 8.668], [10.358, 8.751, 10.208], [1.138, 3.507, 11.137], [6.322, 9.556, 6.181], [4.019, 7.942, 6.6], [8.679, 4.283, 8.455], [5.152, 5.719, 9.99], [8.961, 6.866, 11.584], [1.177, 5.092, 6.464], [6.14, 9.698, 7.799], [0.122, 8.522, 5.619], [0.247, 2.713, 9.995], [4.744, 5.787, 8.462], [5.435, 4.437, 5.846], [9.903, 0.354, 8.717], [5.167, 6.073, 11.581], [5.652, 0.36, 5.521], [0.051, 3.935, 6.242], [2.672, 3.41, 10.578], [9.838, 3.474, 7.637], [5.228, 2.937, 10.074], [8.956, 8.503, 7.655], [1.17, 0.487, 10.509], [1.098, 9.45, 11.059], [6.248, 2.248, 9.025], [4.578, 7.365, 8.036], [5.369, 8.294, 5.768], [9.338, 4.465, 5.288], [4.78, 0.961, 13.211], [8.583, 6.984, 5.377], [2.973, 9.179, 6.509], [0.526, 5.031, 11.268], [1.333, 9.26, 6.466], [5.412, 1.902, 7.683], [1.129, 2.915, 12.652], [9.041, 8.372, 6.033], [4.42, 10.092, 12.38], [1.845, 1.586, 6.364], [7.775, 8.904, 12.816], [5.596, 4.886, 7.408], [3.898, 2.39, 10.795], [6.473, 9.764, 9.382], [3.397, 1.702, 5.955], [0.93, 8.969, 19.057], [3.217, 5.222, 8.148], [0.969, 8.95, 8.023], [6.674, 5.241, 5.148], [5.661, 8.723, 23.566], [6.279, 10.675, 16.607], [9.617, 6.985, 23.94], [1.042, 6.955, 16.929], [7.318, 10.29, 18.434], [5.849, 10.645, 19.752], [1.559, 10.481, 23.987], [4.364, 10.472, 23.936], [1.878, 5.226, 22.163], [9.658, 5.237, 21.977], [8.638, 10.432, 20.254], [3.558, 1.441, 18.106], [1.56, 6.975, 23.981], [7.134, 1.727, 22.176], [5.66, 1.724, 23.563], [6.806, 10.477, 23.993], [9.553, 5.139, 19.804], [9.664, 1.728, 21.98], [1.002, 10.751, 16.761], [9.61, 3.488, 23.931], [1.884, 1.726, 22.172], [7.382, 7.108, 16.24], [4.414, 8.718, 21.978], [7.136, 8.731, 22.182], [4.618, 8.732, 19.848], [5.658, 6.866, 19.957], [8.568, 8.658, 18.267], [4.407, 5.223, 21.97], [1.554, 3.48, 23.982], [-0.233, 1.274, 14.448], [4.472, 1.789, 19.877], [8.352, 6.947, 20.294], [4.709, 4.963, 19.718], [9.666, 8.742, 21.987], [3.371, 3.474, 20.367], [7.13, 5.232, 22.17], [2.998, 6.975, 22.453], [6.801, 3.477, 23.982], [8.248, 6.981, 22.466], [0.41, 5.229, 23.56], [2.068, 10.608, 18.493], [4.413, 1.719, 21.975], [3.27, 10.391, 20.312], [4.363, 6.968, 23.932], [7.086, 6.978, 18.475], [-0.247, 3.54, 18.536], [-0.763, 8.538, 19.914], [1.992, 7.188, 18.707], [4.359, 3.476, 23.929], [3.176, 7.246, 20.346], [9.74, 8.659, 15.314], [0.416, 8.731, 23.57], [0.41, 1.73, 23.565], [0.821, 1.129, 19.518], [2.999, 10.476, 22.459], [6.806, 6.974, 23.991], [8.244, 3.481, 22.457], [5.982, 8.654, 18.211], [9.616, 10.489, 23.951], [2.994, 3.477, 22.452], [8.753, 1.237, 17.991], [9.678, 5.592, 14.982], [8.866, 5.881, 17.984], [9.619, 6.912, 16.323], [4.357, 3.76, 15.954], [5.656, 5.225, 23.558], [9.588, 1.878, 19.838], [8.252, 10.481, 22.471], [1.884, 8.728, 22.175], [-0.465, 1.817, 16.406], [8.406, 3.524, 20.371], [1.056, 3.023, 16.072], [0.143, 4.166, 13.972], [0.393, 6.682, 19.824], [2.233, 4.113, 17.265], [3.817, 6.664, 12.214], [2.623, 8.943, 10.72], [4.9, 4.357, 14.169], [7.206, 8.091, 14.522], [0.511, 3.655, 19.835], [3.203, 5.475, 18.404], [5.701, 3.223, 19.381], [9.435, 10.086, 13.494], [0.91, 9.381, 12.641], [1.888, 1.217, 14.285], [3.956, 0.816, 14.602], [6.359, 1.239, 13.419], [7.486, 2.785, 12.758], [3.326, 8.778, 18.149], [3.507, 7.947, 13.884], [4.598, 9.243, 16.169], [6.103, 5.312, 18.014], [8.469, 2.901, 15.771], [7.282, 4.056, 16.906], [5.291, 1.984, 16.374], [1.461, 8.939, 15.497]]}, "run_times": ["melt and quench of 2 cells with the learned potential PET-MAD, 64 runs (168 atoms): 2,185 to 7,542 s each on 4 vCPUs (AMD EPYC, Intel Xeon).", "r²SCAN relaxation, 117 runs (168 atoms): 182 to 1,627 s each on 16 vCPUs (AMD EPYC, Intel Xeon).", "HSE06 single point, 3 runs (168 atoms): 560 to 1,955 s each on 16 vCPUs (AMD EPYC, Intel Xeon)."]}